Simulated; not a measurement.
{"formula": "Cu2ZnSiS4", "space_group": "Pmn2_1", "property": "relaxed structure and ground state", "method": {"name": "rVV10", "program": "VASP 6.6.1", "in_general": "The crystal is relaxed with density functional theory in VASP, a plane-wave PAW code, using rVV10, a nonlocal van der Waals functional, with spin. DFT starts from a learned potential's guess (PET-MAD or PET-OMat) where that lies near the starting structure, and from the starting structure too where the guess goes far. A few collinear magnetic orders are tried wherever a moment survives, and the relaxation keeps the starting symmetry unless such an order lowers it. All this is at 0 K, for perfectly ordered crystals, without zero-point energy, spin–orbit coupling or a Hubbard U. VASP gives the energies, forces and stresses, and our own optimiser moves the atoms and the cell, with the stress corrected for the finite cutoff."}, "structure": {"cell": {"a": 7.407, "b": 6.493, "c": 6.2}, "sites": [["Cu", "4b", 0.248, 0.1722, 0], ["Zn", "2a", 0, 0.3488, 0.4902], ["Si", "2a", 0, 0.6702, 0.9889], ["S", "2a", 0, 0.3559, 0.8732], ["S", "2a", 0, 0.6807, 0.3391], ["S", "4b", 0.2368, 0.8343, 0.8709]], "relaxed_in": "rVV10", "starting_structure": "a measured one from the Crystallography Open Database", "before_relaxation": {"space_group": "Pmn2_1", "cell": {"a": 7.437, "b": 6.4, "c": 6.139}, "sites": [["Cu", "4b", 0.2474, 0.1743, 0], ["Zn", "2a", 0, 0.3475, 0.496], ["Si", "2a", 0, 0.6743, 0.9921], ["S", "2a", 0, 0.3611, 0.874], ["S", "2a", 0, 0.6784, 0.3411], ["S", "4b", 0.2373, 0.8276, 0.8783]]}}, "values": {"volume_Å3_per_atom": 18.64, "density_g_per_cm3": 3.88, "formation_energy_eV_per_atom": -0.586, "band_gap_eV": 1.06, "least_direct_gap_eV": 1.06, "magnetic_order": "none"}, "measured": ["Measured at an unlisted temperature: a = 7.437 Å, b = 6.400 Å and c = 6.139 Å (Rosmus and Aitken, Acta Crystallographica E, 2011; COD 2229829). The relaxed volume is 2.0% larger. In the measured cell, the relaxed fractional coordinates put every atom within 0.05 Å of its measured place."], "notes_on_the_results": {"notes": ["Relaxed Cu₂ZnSiS₄: space group Pmn2_1, 16 atoms in the primitive cell, 18.64 Å³ per atom, 3.88 g/cm³", "Neighbours: Cu has 4 S at 2.30 to 2.34 Å [CuS₄ tetrahedron, angles 106 to 113°]. Zn has 4 S (1 at 2.35, 1 at 2.38 and 2 at 2.40 Å) [ZnS₄ tetrahedron]. Si has 4 S (1 at 2.16, 1 at 2.17 and 2 at 2.18 Å) [SiS₄ tetrahedron]. S1 has 1 Si at 2.16 Å, 2 Cu at 2.33 Å and 1 Zn at 2.38 Å. S2 has 1 Si at 2.17 Å, 2 Cu at 2.32 Å and 1 Zn at 2.35 Å. S3 has 1 Si at 2.18 Å, 2 Cu at 2.30 and 2.34 Å and 1 Zn at 2.40 Å. The shortest Cu–Zn distance is 3.63 Å, Cu–Cu 3.67 Å, Cu–Si 3.70 Å and Zn–Si 3.71 Å.", "Formation energy: −0.586 eV per atom, from fcc Cu (space group Fm-3m), hcp Zn (space group P6_3/mmc), Si (space group Fd-3m) and orthorhombic S₈ (space group Fddd).", "Magnetism: no moments survive from a start with parallel spins.", "Band gap (rVV10): 1.06 eV, direct, at Γ."]}, "run_times": {"this_calculation": ["VASP, rVV10 single point, 2 runs (16 atoms): 29 s (3×3×3 k-mesh, spin-polarised, light settings) and 49 s (72 k-points) on 32 vCPUs (AMD EPYC).", "The learned potential PET-OMat, finite-difference Hessian to precondition DFT's relaxation (16 atoms): 16 s on 4 vCPUs (AMD EPYC).", "VASP, rVV10 relaxation (16 atoms, 3×3×3 k-mesh, 3 steps): 1.8 min on 32 vCPUs (Intel Xeon).", "VASP, rVV10 single point with band energies (16 atoms, 36 k-points, bands at 76 k-points): 80 s on 32 vCPUs (AMD EPYC).", "Together these used 2.4 vCPU-hours."]}}